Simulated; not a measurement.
{"formula": "Rh2MnSn", "space_group": "Fm-3m", "property": "magnetocrystalline anisotropy and orbital moments", "method": {"name": "r²SCAN with spin–orbit coupling, by second variation with a local stand-in for r²SCAN's exchange–correlation kernel in the spins' response", "program": "dft", "known_error": "We haven't tested its orbital moments against measurements."}, "notes": ["Orbital moments are means over a site's atoms, within atomic spheres, in second variation, and positive where parallel to the atom's spin.", "The finest k-mesh has 729 points, with 47 empty bands and a smearing of 0.1 eV.", "The remaining notes are on the crystal's structure and ground state.", "r²SCAN can give a metal moments that are too large, or that the real one lacks, and can choose the wrong order."], "values": {"anisotropy_constant_MJ_per_m3": null, "spin_magnetisation_T": 0.95, "orbital_moments_μB": {"spins along a": {"Rh": 0.018, "Mn": 0.016}}}, "measured": ["Measured: saturation moment per atom 0.775 μB (Heusler, 5 K).", "Measured: saturation moment per atom 0.775 μB (L2_1)."], "structure": {"cell": {"a": 6.253}, "sites": [["Rh", "8c", 0.25, 0.25, 0.25], ["Mn", "4a", 0, 0, 0], ["Sn", "4b", 0.5, 0.5, 0.5]], "relaxed_in": "r²SCAN", "starting_structure": "a measured one from the Crystallography Open Database"}, "ground_state": {"method": "r²SCAN", "program": "dft", "energy_above_hull_meV_per_atom": 0, "magnetic_order": "ferromagnetic"}, "notes_on_the_results": {"notes": ["Spin–orbit coupling is added to the collinear state by second variation. In r²SCAN the spin moments within atomic spheres are Rh 0.51, Mn 4.01 μB.", "The crystal and its order are cubic, so to second order in the coupling no direction is favoured. The fourth-order constant that is left isn't calculated. In a metal it is usually some hundredths of a MJ/m³, but can be much more where an atom has a large orbital moment."]}, "run_times": {"this_property": ["r²SCAN single point with force-theorem magnetic anisotropy (4 atoms, 9×9×9 k-mesh, spin-polarised): 17 s on 4 vCPUs (AMD EPYC)."]}}